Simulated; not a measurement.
{"formula": "KMgSb", "space_group": "P4/nmm", "property": "dielectric response", "method": {"name": "r²SCAN perturbation theory for the field, and r²SCAN+rVV10 finite displacements for the vibrations, at 0 K", "program": "dft", "known_error": "In our tests against measurements, in r²SCAN, electronic permittivities of main-group and closed-shell compounds were typically 4% too high (65 crystals), and static ones under 20 were 4% off (85, mostly measured at room temperature)."}, "notes": ["The indices and the reflectance, at normal incidence, hold well below the gap and above the vibrations, and the polarisability is by Clausius and Mossotti's relation. A single permittivity is a mean over directions, and the single index and the reflectance follow from the mean electronic permittivity. The principal indices are listed lowest first, and the birefringence is their spread.", "Tensors have x along a and y in the plane of a and b, and a Born tensor is that of the atom at its site's listed position, with a row for each direction of the field.", "The listed frequencies are harmonic, at Γ and transverse, with each degenerate set given once. Stability away from Γ wasn't calculated.", "The values leave out spin–orbit coupling.", "The remaining notes are on the crystal's structure and ground state.", "The gap in r²SCAN+rVV10 is typically 20 to 30% too narrow, by our tests.", "With spin–orbit coupling a gap in r²SCAN+rVV10 is usually too narrow, so it needn't be nearer the real one than the gap without."], "values": {"static_permittivity": 10.8, "electronic_permittivity": 6.57, "ionic_permittivity": 4.23, "refractive_index": 2.56, "principal_refractive_indices": [2.331, 2.672, 2.672], "birefringence": 0.341, "reflectance_below_the_gap": 0.192, "electronic_polarisability_Å3_per_formula_unit": 14.6, "static_permittivity_tensor": [[11.9, 0, 0], [0, 11.9, 0], [0, 0, 8.7]], "electronic_permittivity_tensor": [[7.14, 0, 0], [0, 7.14, 0], [0, 0, 5.43]], "born_charges_e": [{"site": "K", "mean": 1.13, "tensor": [[1.01, 0, 0], [0, 1.01, 0], [0, 0, 1.36]]}, {"site": "Mg", "mean": 1.48, "tensor": [[1.94, 0, 0], [0, 1.94, 0], [0, 0, 0.55]]}, {"site": "Sb", "mean": -2.61, "tensor": [[-2.96, 0, 0], [0, -2.96, 0], [0, 0, -1.91]]}], "infrared_active_frequencies_cm-1": [103, 111, 197, 271], "permittivity_that_each_adds": [1.2, 1.05, 1.95, 0.04], "other_optical_frequencies_cm-1": [80, 113, 115, 121, 201, 238], "highest_polar_longitudinal_frequency_cm-1": 274}, "structure": {"origin_choice": 2, "cell": {"a": 4.798, "c": 8.18}, "sites": [["K", "2c", 0.25, 0.25, 0.353], ["Mg", "2a", 0.75, 0.25, 0], ["Sb", "2c", 0.25, 0.25, 0.7987]], "relaxed_in": "r²SCAN+rVV10", "starting_structure": "a measured one from the Crystallography Open Database"}, "ground_state": {"method": "r²SCAN+rVV10", "program": "dft", "energy_above_hull_meV_per_atom": 0, "magnetic_order": "none"}, "notes_on_the_results": {"notes": ["Of the 4.23 that the ions add to the mean permittivity, 1.95 comes from the vibration at 197 cm⁻¹ (kinetic energy 84% Mg and 16% Sb), 1.20 from that at 103 cm⁻¹ (79% K and 18% Sb) and 1.05 from that at 111 cm⁻¹ (76% K and 24% Sb). The polar vibrations' mean frequency, weighted by what each adds and taken over inverse squares, is 130 cm⁻¹.", "The lowest optical vibration's kinetic energy is 72% Sb and 26% K, and the highest one's 87% Mg and 11% Sb.", "The structure's symmetry forbids piezoelectricity."]}, "run_times": {"this_property": ["r²SCAN+rVV10 finite-difference Γ-point phonons with their ground state (6 atoms, 72 k-points): 67 s on 4 vCPUs (Intel Xeon Platinum 8259CL).", "r²SCAN DFPT permittivity and Born charges with their ground state (6 atoms, 72 k-points, 432-point k-mesh for the density and further k-points of its own for the field's response): 53 s on 4 vCPUs (Intel Xeon 6975P-C).", "Together these used 8.0 vCPU-minutes."]}}